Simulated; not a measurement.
{"formula": "NdTe2", "space_group": "P4/nmm", "property": "the gap and the moments in HISS, a hybrid with two range separations", "method": {"name": "a middle-range hybrid, starting from the crystal as relaxed in r²SCAN+rVV10", "program": "dft", "run_in": "HISS", "in_general": "HISS has exact exchange only at middle range (Lucero et al., 2012). Spin–orbit coupling and zero-point motion are left out. Allowing for those, in our tests it usually beat HSE06 in main-group semiconductors above 1.5 eV (tetrahedral ones mostly within 0.3), copper and silver halides, and wide-gap ionic crystals, though there it stays too narrow. Narrower gaps were too wide, and transition-metal oxides' by up to 3 eV. The DFT code gives the levels and the moments, and our own scripts find the band edges among them.", "caveats": ["The 4f electrons of Nd are held in the core, so these bands lack their levels, some of which may really lie inside a gap.", "The authors of HISS fitted its three parameters partly to the band gaps of a small set of solids, and this crystal may have been among them.", "Our PAW files hold the 4f electrons of Nd in the core, as those of a trivalent ion, so its 4f moments and levels are left out unless a method treats that shell by name."]}, "notes": ["The DFT code calculated the crystal as relaxed in r²SCAN+rVV10, with no atom moved, in HISS, which has exact exchange only at middle range, on PBE: at most 36%, where two electrons are 0.8 Å apart, and none where they meet or are far apart.", "The ground state has no moments and none were allowed here, so a gap that needs them would be missed.", "The 4f electrons of Nd are held in the core, so these bands lack their levels, some of which may really lie inside a gap."], "values": {"band_gap_by_HISS_in_eV": 0, "excess_of_the_least_direct_gap_over_the_band_gap_by_HISS_in_eV": null}, "structure": {"origin_choice": 2, "cell": {"a": 4.498, "c": 9.087}, "sites": [["Nd", "2c", 0.25, 0.25, 0.2711], ["Te", "2a", 0.75, 0.25, 0], ["Te", "2c", 0.25, 0.25, 0.6305]], "relaxed_in": "r²SCAN+rVV10", "starting_structure": "a calculated one from the Materials Project"}, "notes_on_the_results": {"notes": ["Band gap (HISS): none.", "Band gap (r²SCAN+rVV10): none, so it is a metal. The density of states at the Fermi level, averaged over about 0.1 eV, is 0.18 per eV per atom."]}, "run_times": {"this_calculation": ["HISS single point with band energies (6 atoms, 72 k-points, bands at 5 k-points): 51 s on 16 vCPUs (AMD EPYC)."]}}